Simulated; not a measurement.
{"formula": "ZnS", "space_group": "P6_3mc", "property": "point defect", "of": {"defect": "S vacancy"}, "method": {"name": "DD-RSH-CAM supercell at one k-point, with the atoms relaxed from where r²SCAN left them after a search in PBEsol, and corrected for its size, with r²SCAN's changes of energy in a larger supercell of 96 atoms", "program": "VASP 6.6.1, with our DFT code for the band gap and the permittivities, and pydefect 0.10.1 for the correction", "known_error": "Seven anion vacancies' levels were 0.2 eV from measured ones on average; those tests had no larger supercell and no relaxation in the hybrid."}, "notes": ["Charges from +2 to −4 were calculated, in a supercell of 48 atoms whose images lie 9.8 Å apart. There, at one mean-value k-point, away from Γ, VASP relaxed 19 defect structures with PBEsol, and then, with r²SCAN, the best at each charge that the defect held. A relaxation stops, often at its first step in the second functional, once it is predicted to gain under 4 meV more in the first or 8 meV in the second, and that gain is counted. One that runs out of steps may have up to 50 meV left. The size correction (after Kumagai and Oba) uses a static permittivity of 8.2 to 8.8 by axis.", "The remaining notes are on the crystal's structure and ground state.", "The gap in r²SCAN is typically 20 to 30% too narrow, by our tests."], "caution": "Some of these results are doubtful; see the notes after them.", "structure": {"cell": {"a": 3.806, "c": 6.245}, "sites": [["Zn", "2b", "1/3", "2/3", 0], ["S", "2b", "1/3", "2/3", 0.3743]], "relaxed_in": "r²SCAN", "starting_structure": "a measured one from the Crystallography Open Database"}, "values": {"host_band_gap_eV": 4.15, "stable_charges": [2, 0, -1, -2], "transition_levels": [{"charges": "+2/0", "above_valence_band_eV": 1.9, "below_conduction_band_eV": 2.26}, {"charges": "0/-1", "above_valence_band_eV": 3.77, "below_conduction_band_eV": 0.38}, {"charges": "-1/-2", "above_valence_band_eV": 3.8, "below_conduction_band_eV": 0.35}]}, "ground_state": {"method": "r²SCAN", "program": "our DFT code", "energy_above_hull_meV_per_atom": 0, "magnetic_order": "none"}, "notes_on_the_results": {"notes": ["VASP then relaxed the perfect cell and seven of the defect's structures in DD-RSH-CAM, on the same lattice. The perfect cell's atoms hardly moved. The valence-band top is the perfect cell's highest level, moved by r²SCAN's step from its k-point to the true top, and the gap of 4.2 eV is DD-RSH-CAM's by our DFT code. DD-RSH-CAM's share of exact exchange falls from 100% at short range to 19% at long range, which is the inverse of the crystal's electronic permittivity, and is half way between at 0.4 Å.", "With r²SCAN, VASP also relaxed the states that are stable or nearly so in a larger supercell, of 96 atoms whose images lie 12.5 Å apart, and corrected them likewise. That changed their energies by +0.06 eV at +2, +0.01 eV at +1, −0.01 eV at 0, +0.02 eV at −1 and +0.08 eV at −2. DD-RSH-CAM wasn't run in that cell, and its energies at those charges are given the same changes.", "As the Fermi level rises through the gap, the defect's charge goes from +2 to 0, then −1, then −2. (+2/0) lies 1.90 eV above the valence-band top and 2.26 eV below the conduction-band bottom. It takes more than one electron at once (negative U), and there the charge +1 lies 0.24 eV higher. (0/−1) lies 3.77 eV above the valence-band top and 0.38 eV below the conduction-band bottom. (−1/−2) lies 3.80 eV above the valence-band top and 0.35 eV below the conduction-band bottom.", "Counting from the valence-band top, the study from r²SCAN's energies, in HSE06's gap of 3.4 eV, has (+2/0) at 1.57 eV; (0/−2) at 3.03 eV. That puts (+2/0) 1.86 eV and (0/−2) 0.41 eV below HSE06's conduction-band bottom.", "At a charge of +2, its 4 nearest Zn (at first 2.33 Å away) move about 0.5 Å outwards. At a charge of 0, its 4 nearest Zn (at first 2.33 Å away) move by up to 0.6 Å outwards and 0.4 Å inwards. At a charge of −1, with one unpaired electron and 62% of the atoms' spin on four Zn, its 4 nearest Zn (at first 2.33 Å away) move by 0.2 to 0.6 Å inwards. At a charge of −2, its 4 nearest Zn (at first 2.33 Å away) move by 0.3 to 0.6 Å inwards.", "The defect's own relaxation in DD-RSH-CAM gained 0.14 eV at +2, 0.17 eV at +1, 0.19 eV at 0, 0.27 eV at −1, 0.31 eV at −2, 0.33 eV at −3 and 0.32 eV at −4.", "The following capture's numbers are only for information, and aren't settled, since one of its two states isn't counted as stable. At a charge of +1 the defect can capture a hole from the valence-band top, which frees 2.14 eV. The atoms then move, by 7.8 amu^½ Å in mass-weighted distance, and give 1.45 eV to phonons, so the emission peaks at 0.69 eV. Of that relaxation, 0.17 eV is the correction for the cell's size, mostly for the ions' polarisation beyond it. The motion and its forces are only those within the cell. By the forces that set off that motion, the phonons' mean energy is 16 meV, and so the Huang–Rhys factor is 90. That makes the band 0.36 eV wide at half its height in the cold, and 0.65 eV at 300 K. The two states' parabolas cross 0.08 eV up, which is the classical barrier to capture without light. Any error in DD-RSH-CAM's gap passes into these energies. This capture is at the level (+2/+1), 2.14 eV above the valence-band top and 2.02 eV below the conduction-band bottom. That isn't among the levels above, since the state at a charge of +1 misses being stable by 0.24 eV where it comes nearest. In that state, with one unpaired electron and 50% of the atoms' spin on four Zn, its 4 nearest Zn (at first 2.33 Å away) move about 0.05 Å outwards.", "The charge −1 is stable by only 0.01 eV, which is within this method's error, so it may not be stable at all.", "Another form of this crystal is 3 meV per atom lower, so this one may be unstable to a distortion that this supercell can't hold."]}, "run_times": {"this_property": ["Our DFT code, r²SCAN DFPT permittivity and Born charges with their ground state (4 atoms, 245 k-points, further k-points of its own for the field's response): 11 s on 4 vCPUs (Intel Xeon 6975P-C).", "Our DFT code, RPA@r²SCAN dielectric matrix at one q-point with its ground state (4 atoms, 2×2×2 k-mesh, 703 empty bands, 150 eV screening cutoff): 4 s on 4 vCPUs (AMD EPYC).", "Our DFT code, DD-RSH-CAM single point (4 atoms, 144 k-points): 20 s on 16 vCPUs (AMD EPYC).", "Our DFT code, r²SCAN single point (4 atoms, 144 k-points): 4 s on 4 vCPUs (Intel Xeon 6975P-C).", "Our DFT code, HSE06 single point (4 atoms, 144 k-points): 5 s on 16 vCPUs (AMD EPYC).", "Our DFT code, r²SCAN single point with band energies (4 atoms, 320 k-points, bands at 4 k-points): 2 s on 4 vCPUs (AMD EPYC 9R45).", "Our DFT code, r²SCAN DFPT Γ-point phonons, permittivity and Born charges with their ground state (4 atoms, 245 k-points, further k-points of its own for the field's response): 39 s on 4 vCPUs (Intel Xeon Platinum 8488C).", "pydefect, finite-size charge corrections, 34 runs: 1 to 3 s each on 4 vCPUs, summing to 75 s.", "Its runs, timed or not, include those on the perfect crystal, and the semilocal search for the defect's structures."]}}